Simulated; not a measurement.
{"formula": "Zr2PtAl3", "space_group": "R-3m", "property": "orbital make-up of the electronic states", "method": {"name": "r²SCAN, with Löwdin's projections of the states", "program": "our DFT code", "known_error": "In our tests on 61 crystals, our DFT code and VASP agreed within 0.05 eV on a centre and 1 point on a share nine times in ten, but another choice of orbitals often changes a share by 10 to 60% of itself, and typically moves a centre by 0.1 eV, or by 0.3 for an early metal's d and 0.7 for a metal's p."}, "notes": ["Our DFT code projects the states on free atoms' orbitals, made orthogonal by Löwdin's method, and our own script averages over energy, so counts and shares are approximate.", "A shell's centre is the mean energy of the middle 80% of its filled states, over all its element's atoms, and its marks are the means around their 10% and 90% points. Its count includes its share of the bonds, so a formally empty shell has one too.", "Energies are from the Fermi level, and states are counted down to −12 eV, or −17 for Zr 4d and Al 3p. A shell may have gaps between its marks, so its centre is a mean and needn't be a level. Weight in a distant band can pull a mark far out, and the centre too.", "Densities of states are of both spins, and are converged to about 5%, except beside narrow peaks and in dips. Those at the Fermi level are averaged over about 0.1 eV, so beside a steep edge they take in its tail.", "The rest of the states lies in shells that aren't named, such as most elements' outer s, or in no orbital, as between the atoms. Most metals' empty p shells aren't projected on, so their neighbours' counts and shares take in part of that weight.", "These states are calculated without spin–orbit coupling, which would split Pt 5d."], "caution": "The crystal's structure or ground state is in some doubt; see the notes after the results.", "structure": {"cell": {"a": 5.313, "c": 12.693}, "sites": [["Zr", "6c", 0, 0, 0.3742], ["Pt", "3a", 0, 0, 0], ["Al", "9d", 0.5, 0, 0.5]], "relaxed_in": "r²SCAN", "starting_structure": "a calculated one from the Alexandria database"}, "values": {"filled_shells": {"Zr 4d": {"electrons_per_atom": 3.1, "centre_eV": -1.77, "lower_mark_eV": -5.2, "upper_mark_eV": -0.3}, "Pt 5d": {"electrons_per_atom": 8.9, "centre_eV": -4.15, "lower_mark_eV": -5.5, "upper_mark_eV": -2.0}, "Al 3p": {"electrons_per_atom": 2.3, "centre_eV": -3.47, "lower_mark_eV": -7.4, "upper_mark_eV": -0.8}}, "states_at_the_fermi_level_per_eV_per_atom": 0.29, "mean_states_per_eV_per_atom_in_ranges_from_the_fermi_level": {"−1.5 to 0 eV": 0.66, "−0.3 to 0 eV": 0.64, "0 to 0.3 eV": 0.53, "0 to 1.5 eV": 0.44}, "shares_at_the_fermi_level_percent": {"Zr 4d": 64, "Al 3p": 18, "Pt 5d": 8, "the rest": 11}, "states_at_the_fermi_level_per_eV_per_atom_of_its_element": {"Zr 4d": 0.57, "Pt 5d": 0.14, "Al 3p": 0.1}}, "ground_state": {"method": "r²SCAN", "program": "our DFT code", "energy_above_hull_meV_per_atom": 0, "magnetic_order": "antiferromagnetic"}, "notes_on_the_results": {"notes": ["Within 1.5 eV of the Fermi level the density of states, per eV and atom and averaged over about 0.1 eV, is highest (0.84) at −0.25 eV. It stays above half of that from −2.58 to −0.08 eV, which reaches beyond those 1.5 eV. Within 1.5 eV of the Fermi level it is lowest (0.27) at +0.90 eV.", "The remaining notes are on the crystal's structure and ground state.", "Only some starts reach its moments, and DFT often gives such a metal moments that the real one lacks, so this one's may not be real.", "A first run with spin–orbit coupling lost most or all of the spin moments, or their order. So the values with the coupling are from a repeat from larger moments, which ended with a free energy 2.3 meV per atom lower. The first runs, with the coupling and without it, were on our DFT code, and the repeats on 0.2.0."]}, "run_times": {"this_property": ["Our DFT code, r²SCAN single point with density of states (12 atoms, 8×8×8 k-mesh, 15×15×15 k-mesh for the density of states, spin-polarised): 34 s on 16 vCPUs (AMD EPYC)."]}}